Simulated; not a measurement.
{"formula": "CaAl2Ge2O8", "space_group": "P-3", "property": "refractive index and optical absorption", "method": {"name": "r²SCAN by independent particles, moved to HSE06's gap, without excitons, local fields, phonons or spin–orbit coupling", "program": "dft", "known_error": "In our tests on 54 crystals with direct gaps over 1.2 eV, it missed the refractive index measured below the gap by 3% on average, while Abbe numbers were about a quarter too high, and absorption near the edge was often only half the measured."}, "notes": ["The remaining notes are on the crystal's structure and ground state.", "The gap in r²SCAN is typically 20 to 30% too narrow, by our tests."], "structure": {"cell": {"a": 5.232, "c": 7.496}, "sites": [["Ca", "1a", 0, 0, 0], ["Al", "2d", "1/3", "2/3", 0.2737], ["Ge", "2d", "1/3", "2/3", 0.727], ["O", "2d", "1/3", "2/3", 0.5005], ["O", "6g", 0.0009, 0.3747, 0.8121]], "relaxed_in": "r²SCAN", "starting_structure": "a calculated one, made by putting other elements into a structure from the Materials Project or the Crystallography Open Database and relaxing it with the learned potential PET-OMat"}, "values": {"refractive_index_at_long_wavelengths": 1.62, "electronic_permittivity": 2.61, "refractive_index_at_589_nm": 1.63, "birefringence_at_long_wavelengths": 0.001, "birefringence_at_589_nm": 0.001, "abbe_number": 60, "onset_of_direct_absorption_at_1_per_μm_eV": 6.2, "onset_above_band_gap_eV": 0.54, "onset_of_direct_absorption_at_10_per_μm_eV": 6.91, "direct_absorption_at_589_nm_per_μm": 0, "efficiency_of_an_ideal_solar_cell_0.5_μm_thick_by_direct_absorption_percent": 0.0}, "measured": ["Measured on CaAl2(GeO4)2 (phase not stated): refractive index 1.641 (at 589 nm, least principal value).", "Measured on CaAl2(GeO4)2 (phase not stated): refractive index 1.647 (at 589 nm, greatest principal value)."], "ground_state": {"method": "r²SCAN", "program": "dft", "energy_above_hull_meV_per_atom": 42, "magnetic_order": "none"}, "notes_on_the_results": {"notes": ["Every transition is moved up by 1.18 eV, which makes the least direct gap 5.78 eV, as in HSE06. The band gap in HSE06 is 5.67 eV, and without phonons nothing is absorbed between the two.", "The transition across r²SCAN's least direct gap, at Γ, is weak: its Kane energy 2|p|²/m is 0.48 eV, as a mean over polarisations (0.72 across c and 0.00 along c). That is summed over the 2 transitions within about 0.03 eV of the lowest. The first transition at that point whose mean Kane energy is 1 eV or more lies 0.84 eV higher.", "Direct absorption that is under 1 per μm, but can still matter in a thick piece, begins at the least direct gap of 5.78 eV.", "Some polarisation reaches 1 per μm at 5.99 eV, and at 6.59 eV all of them do, a spread of 0.59 eV. By axis, it is first reached at 5.99 eV across c and 6.59 eV along c.", "Up to 13 eV, the mean ε₂, smoothed, has peaks of 2.3 at 9.5 eV, 3.1 at 10.5 eV, 2.8 at 11.9 eV and 2.8 at 12.4 eV.", "The onsets share the error of HSE06's gap. In our tests on crystals other than halides to which it gave 4 to 6 eV, HSE06 missed 14 measured band gaps by 0.4 eV on average, nearly always too narrow, and 28 edges of absorption by as much, either way."]}, "run_times": {"this_property": ["HSE06 single point with band energies (13 atoms, 24 k-points, bands at 1 k-point): 14 s on 16 vCPUs (AMD EPYC).", "r²SCAN single point with independent-particle optics, 2 runs (13 atoms, 81 k-points): 9 s (1 k-point for the optics, 30 empty bands) and 4.8 min (44 empty bands) on 4 vCPUs (AMD EPYC).", "Together these used 23 vCPU-minutes."]}}